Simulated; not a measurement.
{"formula": "Zr2Ti5Ni2Zn", "space_group": "P4/mbm", "property": "optical response and colour of a metal", "method": {"name": "r²SCAN", "program": "dft", "known_error": "In our tests on 21 metals, its reflectance near 633 nm missed the measured one by 4 percentage points in the median, but by 19 to 28 in copper, TiN and AuAl₂, and in an earlier test by 38 in VN."}, "notes": ["The spectrum is that of independent particles, without local fields or spin–orbit coupling. The free electrons' damping isn't calculated, but taken as 0.1 eV. The transitions between bands are smeared by 0.1 eV, and their lifetimes, which would smooth peaks and dips, are left out.", "A reflectance is a flat surface's at normal incidence, and the colour is that of its mirror reflection in daylight. They and ε are means over polarisations. The film is free-standing and has that mean ε, and the sunlight is AM1.5G. The sphere is far smaller than the wavelength, and a value for a range is a mean over photon energy.", "The lowest plasmon is taken as the first energy at which ε₁ rises through zero with an ε₂ under 2, or under 5 if that zero is sharp. The strongest peak of energy loss can lie far higher. Over 8 eV ε₁ often grazes zero, so the plasmon can be many eV wide, and another zero could have counted. Its energy hasn't been tested against measurement."], "values": {"unscreened_plasma_energy_of_free_electrons_eV": 2.7, "least_unscreened_plasma_energy_over_polarisations_eV": 1.52, "polarisation_of_plasmon_and_onset": "along c", "lowest_plasmon_eV": 15.48, "interband_onset_eV": null, "reflectance_percent": {"450 nm": 53, "550 nm": 59, "633 nm": 58, "650 nm": 58}, "permittivity_at_633_nm": {"ε1": -1.3, "ε2": 24}, "interband_ε2": {"0.5 eV": 72, "0.75 eV": 54, "1 eV": 43, "1.25 eV": 35, "1.5 eV": 29, "2 eV": 24, "3 eV": 14, "5 eV": 7.1}, "plasmonic_quality_−ε1/ε2_at_633_nm": 0.05, "colour_CIELAB": {"L*": 81, "a*": -1, "b*": 4, "C*": 4}, "sunlight_absorbed_by_an_opaque_piece_percent": 40, "daylight_through_a_10_nm_film_percent": 20, "width_of_hyperbolic_range_eV": 0.0, "absorption_of_a_small_sphere_in_water_um2_per_um3": {"400 to 700 nm": 14, "700 to 1350 nm": 4.4}, "mean_interband_ε2_from_800_to_2500_nm": 44}, "structure": {"cell": {"a": 10.376, "c": 3.129}, "sites": [["Zr", "4g", 0.177, 0.677, 0], ["Ti", "2c", 0, 0.5, 0.5], ["Ti", "8j", 0.0587, 0.2036, 0.5], ["Ni", "4g", 0.3736, 0.8736, 0], ["Zn", "2a", 0, 0, 0]], "relaxed_in": "r²SCAN", "starting_structure": "a calculated one from the Alexandria database"}, "ground_state": {"method": "r²SCAN", "program": "dft", "energy_above_hull_meV_per_atom": 39, "magnetic_order": "none"}, "notes_on_the_results": {"notes": ["The free electrons' plasma energy is 2.70 eV (1.5 across c and 4.2 along c). The plasmon is given for light polarised along c, where the crystal conducts best. That polarisation's ε₁ first rises through zero at 1.91 eV, but with an ε₂ of 24 that is too damped to count as a plasmon. The lowest zero that is sharp, or has little loss, is the plasmon at 15.48 eV.", "For light polarised along c, the ε₂ of the transitions between bands is already over 1 at 0.3 eV, the lowest energy that is looked at, so no onset is given. A clear window, in which it stays under 1 just above the plasmon, is looked for only where the plasmon lies under 5 eV.", "At 633 nm, by axis, ε is −2.0 + 24i across c and 0.13 + 25i along c.", "The absorption of a small sphere of it in water has no strong, clear peak between 0.5 and 5 eV, but rises to 74 μm² per μm³ by 5 eV. The sphere's plasmon needs ε₁ near −3.5 and a small ε₂.", "From 0.3 eV, the lowest energy that is looked at, to 1.18 eV, ε₁ is negative for one polarisation and positive for another, and that is the widest of several such stretches. But to count as hyperbolic it has to be larger in size than ε₂ in both, and no such range is 0.05 eV wide. Within that stretch it comes nearest at 0.68 eV, where ε is 17 + 58i across c and −31 + 54i along c."]}, "run_times": {"this_property": ["r²SCAN single point with independent-particle optics (20 atoms, 180 k-points, 90-point k-mesh for the optics, 328 bands, k·p interpolation between the k-points): 6.5 min on 4 vCPUs (Intel Xeon)."]}}